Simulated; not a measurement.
{"material": "Cu₃Au(111) on Ta₂C(01−12) (anti-CdI₂ structure)", "family": "metal films on conducting carbides and nitrides", "design": {"metal": "Cu3Au(111)", "substrate": "Ta2C(01-12)"}, "interface": "Cu₃Au(111) on Ta₂C(01−12) (anti-CdI₂ structure)", "metal_structure": "L1₂", "model": "A clean film on a clean face, at 0 K. It is strained to a common cell with at least six of its atoms to a layer, and never to a smaller one or a multiple of that, even where the two lattices match, so it usually meets the face at many different sites. The work of adhesion is the work to part them, or twice the metal's surface energy if that is less. The contact angle follows from it by the Young–Dupré equation.", "method": "r²SCAN+rVV10 with PAW at 450 eV, in the DFT code. The learned potential PET-MAD searched for the face's reconstruction and the film's placing, and DFT relaxed the lowest that it found, with the ceramic's lower half held and the film's outer layers rigid. There is no dipole correction. Each material's crystal and surface energy, and an insulator's band edges, were calculated once beforehand, and aren't among this design's timed runs.", "check_against_measurements": {"summary": "The work of adhesion was compared with published wetting, mostly read at second hand (Samsonov 1980, Xiao 1996, Nicholas 1998, Frage 2002, and others). Nearly all is of liquid drops, whose works were divided by 0.78, the median ratio of the liquids' measured tensions to the calculated surface energies. Only six pairs on these crystals were scored, too few for a verdict. Changes between Ag, Cu, Co and Ni on TiN were 0.89 J/m² off, against 1.68 for predicting none. The one change of substrate was 2.7 J/m² off, against a single doubtful angle for Co on ZrN, so the least change is supported only for a change of metal. On TiN and TiC, Ag, Cu, Co and Sn came out 0.5 to 1.2 J/m² too high. Pairs that reacted in the laboratory or were disputed were left out, though some are allowed here, such as Co on TiC. The angle was not scored, and the height is unchecked. Those six are all on the rock salt structure. Two that were found later, Cu on Mo₂C and Ag on Ti₂SnC, were missed by 0.1 and 0.2 J/m². The second was calculated to wet fully, so its value is just twice silver's surface energy. The other structures are unchecked, as are films of Sb, Bi and compounds.", "properties": {"work of adhesion": {"bar": "missed, with an error in a change of 1.30 J/m² where at most 0.45 was allowed, on 4 independent changes where 8 were needed", "least_change_taken_as_resolved": "1.5 J/m²"}}}, "known_limit": "The work to part is the strained film's, while the metal's surface energy is the unstrained one. The contact angle, the cap on the work of adhesion and any interface energy therefore mix the two, and may be biased where the strain changes the film's area by over 5%, as it does in this cell. The size of that bias wasn't calculated.", "warnings": ["To fit the cell, the film is strained by over 7% in one direction, far more than a thick film would hold. The work to part is that strained film's, while the metal's surface energy, which sets the contact angle and caps the work of adhesion, is the unstrained one.", "The film is perfectly ordered, and none of its elements is let gather at a face. Its contact angle is only formal."], "caution": "Some of these results are doubtful; see the notes after them.", "work_of_adhesion_J_per_m2": 3.26, "work_to_part_J_per_m2": 3.6, "work_to_part_before_sides_relax_J_per_m2": 4.79, "work_to_part_by_PET_MAD_J_per_m2": 3.02, "given_back_as_sides_relax_J_per_m2": {"film": 0.99, "ceramic": 0.2}, "contact_angle_degrees": 0, "metal_surface_energy_J_per_m2": 1.63, "ceramic_surface_energy_mean_of_both_faces_J_per_m2": 3.46, "first_layer_above_highest_ceramic_atom_angstrom": 1.79, "first_layer_to_nearest_ceramic_atom": {"Au–Ta": {"least_angstrom": 2.67, "mean_angstrom": 2.84, "film_atoms": 6, "film_atoms_near_the_least": 5, "near_means_within_angstrom": 0.35}, "Au–C": {"least_angstrom": 2.34, "mean_angstrom": 3.22, "film_atoms": 6, "film_atoms_near_the_least": 2, "near_means_within_angstrom": 0.35}, "Cu–Ta": {"least_angstrom": 2.54, "mean_angstrom": 2.75, "film_atoms": 18, "film_atoms_near_the_least": 15, "near_means_within_angstrom": 0.35}, "Cu–C": {"least_angstrom": 2.02, "mean_angstrom": 3.2, "film_atoms": 18, "film_atoms_near_the_least": 4, "near_means_within_angstrom": 0.35}}, "in_the_top_angstrom_of_a_cell_of_the_bare_face": "2 Ta and 1 C", "area_angstrom2": 135.8, "film_principal_strains": [0.0227, -0.0746], "angle_as_laid_between_film_shortest_in_plane_bond_and_face_shortest_repeat_degrees": 27.6, "k_mesh": [3, 2, 1], "crystals": ["Ta₂C is indexed in P-3m1, with a = 3.103 Å, c = 4.933 Å, as DFT relaxed it. It started from the Crystallography Open Database's entry 8101059, which PET-MAD relaxed first.", "Cu₃Au is indexed in Pm-3m, with a = 3.716 Å, as DFT relaxed it. It started from the Crystallography Open Database's entry 9013496, which PET-MAD relaxed first."], "structure_relaxed_by_PET_MAD": {"cell_angstrom": [[9.308, 0.0, 0.0], [0.0, 14.59, 0.0], [0.0, 0.0, 27.562]], "elements": ["Ta", "Ta", "Ta", "Ta", "Ta", "Ta", "C", "C", "C", "C", "C", "C", "Ta", "Ta", "Ta", "Ta", "Ta", "Ta", "Ta", "Ta", "Ta", "Ta", "Ta", "Ta", "C", "C", "C", "C", "C", "C", "Ta", "Ta", "Ta", "Ta", "Ta", "Ta", "Ta", "Ta", "Ta", "Ta", "Ta", "Ta", "C", "C", "C", "C", "C", "C", "Ta", "Ta", "Ta", "Ta", "Ta", "Ta", "Ta", "Ta", "Ta", "Ta", "Ta", "Ta", "C", "C", "C", "C", "C", "C", "Ta", "Ta", "Ta", "Ta", "Ta", "Ta", "Ta", "Ta", "Ta", "Ta", "Ta", "Ta", "C", "C", "C", "C", "C", "C", "Ta", "Ta", "Ta", "Ta", "Ta", "Ta", "Cu", "Cu", "Cu", "Cu", "Cu", "Cu", "Cu", "Cu", "Cu", "Cu", "Cu", "Cu", "Cu", "Cu", "Cu", "Cu", "Cu", "Cu", "Au", "Au", "Au", "Au", "Au", "Au", "Cu", "Cu", "Cu", "Cu", "Cu", "Cu", "Cu", "Cu", "Cu", "Cu", "Cu", "Cu", "Cu", "Cu", "Cu", "Cu", "Cu", "Cu", "Au", "Au", "Au", "Au", "Au", "Au", "Cu", "Cu", "Cu", "Cu", "Cu", "Cu", "Cu", "Cu", "Cu", "Cu", "Cu", "Cu", "Cu", "Cu", "Cu", "Cu", "Cu", "Cu", "Au", "Au", "Au", "Au", "Au", "Au", "Cu", "Cu", "Cu", "Cu", "Cu", "Cu", "Cu", "Cu", "Cu", "Cu", "Cu", "Cu", "Cu", "Cu", "Cu", "Cu", "Cu", "Cu", "Au", "Au", "Au", "Au", "Au", "Au"], "positions_angstrom": [[1.553, 5.422, 5.5], [1.553, 12.717, 5.5], [4.656, 5.422, 5.5], [4.656, 12.717, 5.5], [7.758, 5.422, 5.5], [7.758, 12.717, 5.5], [0.001, 3.929, 5.597], [0.001, 11.224, 5.597], [3.104, 3.929, 5.597], [3.104, 11.224, 5.597], [6.207, 3.929, 5.597], [6.207, 11.224, 5.597], [1.553, 2.494, 6.101], [1.553, 9.789, 6.101], [4.656, 2.494, 6.101], [4.656, 9.789, 6.101], [7.758, 2.494, 6.101], [7.758, 9.789, 6.101], [0.001, 0.162, 7.158], [0.001, 7.457, 7.158], [3.104, 0.162, 7.158], [3.104, 7.457, 7.158], [6.206, 0.162, 7.158], [6.206, 7.457, 7.158], [1.552, 5.945, 7.527], [1.552, 13.24, 7.527], [4.655, 5.945, 7.527], [4.655, 13.24, 7.527], [7.758, 5.945, 7.527], [7.758, 13.24, 7.527], [0.001, 4.449, 7.847], [0.001, 11.744, 7.847], [3.104, 4.449, 7.847], [3.104, 11.744, 7.847], [6.206, 4.449, 7.847], [6.206, 11.744, 7.847], [1.551, 2.131, 8.99], [1.551, 9.426, 8.99], [4.654, 2.131, 8.99], [4.654, 9.426, 8.99], [7.757, 2.131, 8.99], [7.757, 9.426, 8.99], [0.0, 0.624, 9.308], [0.0, 7.919, 9.308], [3.103, 0.624, 9.308], [3.103, 7.919, 9.308], [6.206, 0.624, 9.308], [6.206, 7.919, 9.308], [1.551, 6.42, 9.649], [1.551, 13.71, 9.646], [4.654, 6.416, 9.649], [4.652, 13.707, 9.658], [7.758, 6.413, 9.656], [7.757, 13.706, 9.658], [-0.005, 4.128, 10.833], [-0.006, 11.419, 10.822], [3.1, 4.114, 10.786], [3.104, 11.412, 10.827], [6.208, 4.123, 10.834], [6.205, 11.413, 10.824], [1.55, 2.629, 11.139], [1.555, 9.923, 11.151], [4.654, 2.63, 11.158], [4.652, 9.928, 11.179], [7.757, 2.629, 11.144], [7.759, 9.926, 11.149], [-0.008, 1.111, 11.428], [-0.003, 8.403, 11.455], [3.099, 1.113, 11.436], [3.108, 8.409, 11.436], [6.209, 1.11, 11.431], [6.214, 8.413, 11.414], [1.551, 6.106, 12.644], [1.564, 13.393, 12.629], [4.639, 6.091, 12.649], [4.665, 13.375, 12.731], [7.758, 6.151, 12.779], [7.746, 13.425, 12.785], [-0.003, 4.668, 13.037], [0.011, 11.955, 12.984], [3.094, 4.626, 12.919], [3.091, 11.93, 13.004], [6.212, 4.64, 13.0], [6.212, 11.914, 12.966], [1.534, 3.168, 13.244], [1.527, 10.45, 13.257], [4.639, 3.171, 13.264], [4.651, 10.464, 13.3], [7.783, 3.146, 13.242], [7.787, 10.449, 13.259], [14.017, 11.2, 15.892], [9.609, 22.689, 14.084], [15.303, 15.336, 13.98], [9.529, 12.647, 14.944], [14.016, 21.827, 15.868], [9.302, 17.085, 15.551], [14.168, 13.738, 15.472], [9.305, 10.026, 15.642], [13.848, 17.752, 15.874], [9.685, 15.294, 13.988], [15.179, 22.7, 13.922], [9.456, 19.632, 15.082], [12.087, 12.52, 15.008], [6.858, 9.57, 15.554], [11.59, 17.434, 15.697], [7.925, 14.624, 15.497], [12.445, 22.474, 13.981], [5.971, 19.661, 14.961], [7.053, 12.188, 15.544], [11.97, 9.69, 15.638], [6.854, 17.006, 15.66], [12.465, 15.382, 14.265], [7.635, 21.621, 15.471], [12.325, 19.947, 15.185], [8.08, 10.834, 17.698], [12.648, 22.893, 17.772], [8.085, 15.727, 17.749], [12.764, 13.255, 17.521], [8.353, 20.547, 17.705], [12.66, 18.102, 17.896], [8.203, 13.282, 17.654], [12.658, 10.779, 17.878], [8.2, 18.131, 17.664], [12.892, 15.674, 17.019], [8.252, 23.001, 17.62], [12.705, 20.51, 17.695], [5.848, 12.021, 17.867], [10.465, 9.491, 17.815], [5.76, 16.898, 17.915], [10.718, 14.443, 16.181], [6.121, 21.726, 17.827], [10.49, 19.26, 17.435], [10.453, 12.099, 17.446], [5.673, 9.53, 17.731], [10.481, 16.566, 17.779], [5.84, 14.468, 17.666], [10.478, 21.774, 16.514], [5.831, 19.335, 17.568], [6.639, 13.194, 19.917], [11.294, 10.763, 19.917], [6.639, 18.058, 19.917], [11.294, 15.626, 19.917], [6.639, 22.921, 19.917], [11.294, 20.489, 19.917], [6.639, 10.763, 19.917], [11.294, 22.921, 19.917], [6.639, 15.626, 19.917], [11.294, 13.194, 19.917], [6.639, 20.489, 19.917], [11.294, 18.058, 19.917], [8.966, 11.978, 19.917], [13.621, 9.547, 19.917], [8.966, 16.842, 19.917], [13.621, 14.41, 19.917], [8.966, 21.705, 19.917], [13.621, 19.273, 19.917], [13.621, 11.978, 19.917], [8.966, 9.547, 19.917], [13.621, 16.842, 19.917], [8.966, 14.41, 19.917], [13.621, 21.705, 19.917], [8.966, 19.273, 19.917], [14.396, 10.763, 22.062], [9.742, 22.921, 22.062], [14.396, 15.626, 22.062], [9.742, 13.194, 22.062], [14.396, 20.489, 22.062], [9.742, 18.058, 22.062], [14.396, 13.194, 22.062], [9.742, 10.763, 22.062], [14.396, 18.058, 22.062], [9.742, 15.626, 22.062], [14.396, 22.921, 22.062], [9.742, 20.489, 22.062], [12.069, 11.978, 22.062], [7.415, 9.547, 22.062], [12.069, 16.842, 22.062], [7.415, 14.41, 22.062], [12.069, 21.705, 22.062], [7.415, 19.273, 22.062], [7.415, 11.978, 22.062], [12.069, 9.547, 22.062], [7.415, 16.842, 22.062], [12.069, 14.41, 22.062], [7.415, 21.705, 22.062], [12.069, 19.273, 22.062]]}, "structure_relaxed_by_DFT": {"cell_angstrom": [[9.308, 0.0, 0.0], [0.0, 14.59, 0.0], [0.0, 0.0, 27.562]], "elements": ["Ta", "Ta", "Ta", "Ta", "Ta", "Ta", "C", "C", "C", "C", "C", "C", "Ta", "Ta", "Ta", "Ta", "Ta", "Ta", "Ta", "Ta", "Ta", "Ta", "Ta", "Ta", "C", "C", "C", "C", "C", "C", "Ta", "Ta", "Ta", "Ta", "Ta", "Ta", "Ta", "Ta", "Ta", "Ta", "Ta", "Ta", "C", "C", "C", "C", "C", "C", "Ta", "Ta", "Ta", "Ta", "Ta", "Ta", "Ta", "Ta", "Ta", "Ta", "Ta", "Ta", "C", "C", "C", "C", "C", "C", "Ta", "Ta", "Ta", "Ta", "Ta", "Ta", "Ta", "Ta", "Ta", "Ta", "Ta", "Ta", "C", "C", "C", "C", "C", "C", "Ta", "Ta", "Ta", "Ta", "Ta", "Ta", "Cu", "Cu", "Cu", "Cu", "Cu", "Cu", "Cu", "Cu", "Cu", "Cu", "Cu", "Cu", "Cu", "Cu", "Cu", "Cu", "Cu", "Cu", "Au", "Au", "Au", "Au", "Au", "Au", "Cu", "Cu", "Cu", "Cu", "Cu", "Cu", "Cu", "Cu", "Cu", "Cu", "Cu", "Cu", "Cu", "Cu", "Cu", "Cu", "Cu", "Cu", "Au", "Au", "Au", "Au", "Au", "Au", "Cu", "Cu", "Cu", "Cu", "Cu", "Cu", "Cu", "Cu", "Cu", "Cu", "Cu", "Cu", "Cu", "Cu", "Cu", "Cu", "Cu", "Cu", "Au", "Au", "Au", "Au", "Au", "Au", "Cu", "Cu", "Cu", "Cu", "Cu", "Cu", "Cu", "Cu", "Cu", "Cu", "Cu", "Cu", "Cu", "Cu", "Cu", "Cu", "Cu", "Cu", "Au", "Au", "Au", "Au", "Au", "Au"], "positions_angstrom": [[1.553, 5.422, 5.5], [1.553, 12.717, 5.5], [4.656, 5.422, 5.5], [4.656, 12.717, 5.5], [7.758, 5.422, 5.5], [7.758, 12.717, 5.5], [0.001, 3.929, 5.597], [0.001, 11.224, 5.597], [3.104, 3.929, 5.597], [3.104, 11.224, 5.597], [6.207, 3.929, 5.597], [6.207, 11.224, 5.597], [1.553, 2.494, 6.101], [1.553, 9.789, 6.101], [4.656, 2.494, 6.101], [4.656, 9.789, 6.101], [7.758, 2.494, 6.101], [7.758, 9.789, 6.101], [0.001, 0.162, 7.158], [0.001, 7.457, 7.158], [3.104, 0.162, 7.158], [3.104, 7.457, 7.158], [6.206, 0.162, 7.158], [6.206, 7.457, 7.158], [1.552, 5.945, 7.527], [1.552, 13.24, 7.527], [4.655, 5.945, 7.527], [4.655, 13.24, 7.527], [7.758, 5.945, 7.527], [7.758, 13.24, 7.527], [0.001, 4.449, 7.847], [0.001, 11.744, 7.847], [3.104, 4.449, 7.847], [3.104, 11.744, 7.847], [6.206, 4.449, 7.847], [6.206, 11.744, 7.847], [1.551, 2.131, 8.99], [1.551, 9.426, 8.99], [4.654, 2.131, 8.99], [4.654, 9.426, 8.99], [7.757, 2.131, 8.99], [7.757, 9.426, 8.99], [0.0, 0.624, 9.308], [0.0, 7.919, 9.308], [3.103, 0.624, 9.308], [3.103, 7.919, 9.308], [6.206, 0.624, 9.308], [6.206, 7.919, 9.308], [1.552, 6.416, 9.625], [1.552, 13.708, 9.622], [4.654, 6.414, 9.624], [4.653, 13.706, 9.631], [7.759, 6.411, 9.627], [7.756, 13.703, 9.628], [-0.008, 4.129, 10.796], [-0.007, 11.419, 10.788], [3.104, 4.114, 10.768], [3.111, 11.408, 10.798], [6.214, 4.128, 10.801], [6.21, 11.423, 10.795], [1.552, 2.625, 11.111], [1.556, 9.918, 11.12], [4.657, 2.62, 11.125], [4.659, 9.921, 11.145], [7.753, 2.625, 11.114], [7.757, 9.919, 11.116], [-0.01, 1.112, 11.403], [0.0, 8.397, 11.424], [3.096, 1.106, 11.425], [3.109, 8.402, 11.422], [6.213, 1.101, 11.417], [6.216, 8.404, 11.397], [1.538, 6.088, 12.623], [1.565, 13.366, 12.607], [4.645, 6.084, 12.638], [4.663, 13.361, 12.706], [7.755, 6.134, 12.737], [7.757, 13.421, 12.727], [-0.013, 4.646, 13.009], [0.0, 11.927, 12.956], [3.098, 4.612, 12.918], [3.097, 11.908, 12.987], [6.215, 4.62, 12.965], [6.219, 11.898, 12.945], [1.529, 3.15, 13.208], [1.526, 10.429, 13.22], [4.65, 3.141, 13.22], [4.658, 10.433, 13.274], [7.785, 3.125, 13.211], [7.785, 10.418, 13.218], [14.018, 11.119, 15.819], [9.586, 22.678, 14.038], [15.269, 15.286, 13.968], [9.482, 12.592, 14.905], [14.003, 21.757, 15.786], [9.298, 17.028, 15.467], [14.051, 13.68, 15.444], [9.288, 10.013, 15.57], [13.849, 17.727, 15.804], [9.682, 15.265, 13.925], [15.186, 22.673, 13.891], [9.414, 19.571, 15.083], [12.02, 12.413, 15.027], [6.849, 9.585, 15.494], [11.584, 17.414, 15.647], [7.952, 14.612, 15.436], [12.411, 22.447, 13.96], [6.004, 19.614, 14.93], [6.962, 12.235, 15.434], [11.943, 9.68, 15.584], [6.847, 16.982, 15.597], [12.456, 15.364, 14.238], [7.622, 21.598, 15.427], [12.298, 19.885, 15.153], [8.065, 10.835, 17.598], [12.662, 22.885, 17.684], [8.063, 15.724, 17.668], [12.738, 13.266, 17.561], [8.353, 20.548, 17.638], [12.658, 18.096, 17.804], [8.166, 13.263, 17.58], [12.651, 10.782, 17.791], [8.212, 18.134, 17.552], [12.865, 15.664, 16.994], [8.238, 23.0, 17.539], [12.719, 20.501, 17.637], [5.838, 12.02, 17.766], [10.463, 9.474, 17.725], [5.757, 16.89, 17.828], [10.695, 14.433, 16.113], [6.105, 21.723, 17.733], [10.51, 19.269, 17.4], [10.437, 12.095, 17.353], [5.671, 9.525, 17.664], [10.462, 16.55, 17.697], [5.82, 14.466, 17.571], [10.489, 21.76, 16.416], [5.83, 19.326, 17.505], [6.648, 13.189, 19.808], [11.302, 10.758, 19.808], [6.648, 18.052, 19.808], [11.302, 15.621, 19.808], [6.648, 22.916, 19.808], [11.302, 20.484, 19.808], [6.648, 10.758, 19.808], [11.302, 22.916, 19.808], [6.648, 15.621, 19.808], [11.302, 13.189, 19.808], [6.648, 20.484, 19.808], [11.302, 18.052, 19.808], [8.975, 11.973, 19.808], [13.629, 9.542, 19.808], [8.975, 16.837, 19.808], [13.629, 14.405, 19.808], [8.975, 21.7, 19.808], [13.629, 19.268, 19.808], [13.629, 11.973, 19.808], [8.975, 9.542, 19.808], [13.629, 16.837, 19.808], [8.975, 14.405, 19.808], [13.629, 21.7, 19.808], [8.975, 19.268, 19.808], [14.405, 10.758, 21.953], [9.751, 22.916, 21.953], [14.405, 15.621, 21.953], [9.751, 13.189, 21.953], [14.405, 20.484, 21.953], [9.751, 18.052, 21.953], [14.405, 13.189, 21.953], [9.751, 10.758, 21.953], [14.405, 18.052, 21.953], [9.751, 15.621, 21.953], [14.405, 22.916, 21.953], [9.751, 20.484, 21.953], [12.078, 11.973, 21.953], [7.424, 9.542, 21.953], [12.078, 16.837, 21.953], [7.424, 14.405, 21.953], [12.078, 21.7, 21.953], [7.424, 19.268, 21.953], [7.424, 11.973, 21.953], [12.078, 9.542, 21.953], [7.424, 16.837, 21.953], [12.078, 14.405, 21.953], [7.424, 21.7, 21.953], [12.078, 19.268, 21.953]]}, "work_of_adhesion_is_capped": "The calculated work to part is larger than the metal's own work of cohesion, so the work of adhesion is the latter. The work to part is the interface's, and a margin of under about 0.1 J/m² doesn't settle which would break first.", "notes_on_the_results": {"warnings": ["The first layer's atoms have moved sideways against one another by 0.8 Å in rms, so that layer has turned or rearranged under the rest of the film, and the results are for that structure. In PET-MAD this placing takes 3.02 J/m² to part, against a median of 3.01 for all 16.", "The first layer has been pulled out of shape. For 2 of its 18 Cu, the nearest atom of the film's other layers is 3.70 to 3.96 Å away, against 2.59 Å as it was laid. Parting the film just behind that layer wasn't calculated.", "Relaxed from where they part, the two sides would give 3.90 J/m². The work to part is less, since a side lies lower when it's relaxed as it was first made.", "In every placing that PET-MAD tried, some atom left its layer, so this interface is not abrupt."]}, "run_times": ["search of a film's placings with PET-MAD (186 atoms): 296 s on 16 vCPUs (AMD EPYC).", "r²SCAN+rVV10 relaxation of a slab, 6 runs (90 to 186 atoms): 155 to 2,955 s each on 16 vCPUs (AMD EPYC, Intel Xeon)."]}